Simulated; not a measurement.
{"formula": "Hg2GeO4", "space_group": "Fddd", "property": "lattice thermal conductivity", "of": {"temperature_K": 600}, "method": {"name": "the phonons' Boltzmann equation with three-phonon, four-phonon and isotope scattering, and wave-like tunnelling between branches, on forces from r²SCAN+rVV10", "program": "The DFT code, phono3py 4.13 and FourPhonon 1.3, with our own scripts for the force constants", "known_error": "In our test of r²SCAN near 300 K on 7 crystals with such strongly damped phonons, it was typically a factor of 1.4 from the measured value, and mostly too low."}, "notes": ["The conductivity is a mean over directions, for the perfect lattice as it is at 0 K, whether or not that survives to this temperature.", "The force constants were fitted to the forces in 100 randomly displaced supercells, with Born charges found by perturbation theory with r²SCAN.", "The strongest bonds set the cubic forces' share, which says little of a loosely held atom.", "The carriers' medians are weighted by the heat that each mode carries, and that of the free path needn't be the product of the other two. These medians follow whichever modes still carry the heat, so more scattering can raise them.", "The carriers' speed along a direction is only its part that way, and the figures that name no direction are of the mean.", "Branches are counted from the lowest at each wavevector.", "The phonons' mesh has 700 wavevectors, and a listed mode's share of the heat is that of all its equivalent wavevectors together. The modes nearest Γ also stand for the longer waves that the mesh misses, so their shares, and those of the lowest frequencies, depend on the mesh. The four-phonon rates are sampled at random, so the lifetime and share of a mode that is scattered mostly that way can be far off.", "Tunnelling between branches is in the conductivity, and is left out of the shares of the heat and of the medians.", "Wavevectors q are in the reciprocal axes of the conventional cell.", "The values leave out spin–orbit coupling.", "The remaining notes are on the crystal's structure and ground state.", "The gap in r²SCAN+rVV10 is typically 20 to 30% too narrow, by our tests."], "caution": "Some of these results are doubtful; see the notes after them.", "structure": {"origin_choice": 2, "cell": {"a": 6.639, "b": 10.483, "c": 11.529}, "sites": [["Hg", "16f", 0.125, 0.4512, 0.125], ["Ge", "8a", 0.125, 0.125, 0.125], ["O", "32h", 0.0187, 0.268, 0.4584]], "relaxed_in": "r²SCAN+rVV10", "starting_structure": "a measured one from the Crystallography Open Database"}, "values": {"conductivity_W_per_m_K": 1.6, "conductivity_by_axis_W_per_m_K": {"a": 1.3, "b": 0.81, "c": 2.6}, "isotopically_pure_conductivity_W_per_m_K": 1.6, "conductivity_in_100_nm_grains_W_per_m_K": 1.4, "conductivity_by_axis_within_one_100_nm_grain_W_per_m_K": {"a": 1.2, "b": 0.71, "c": 2.3}, "frequency_below_which_heat_is_carried_in_100_nm_grains_cm-1": {"50%": 47, "90%": 179}, "percent_of_heat_by_the_lowest_three_branches_in_100_nm_grains": 54, "lattice_thermal_diffusivity_mm2_per_s": 0.58, "isochoric_heat_capacity_MJ_per_m3_K": 2.7, "heat_carriers": {"median_free_path_nm": 6.2, "median_speed_km_per_s": 1.7, "median_lifetime_ps": 4.4, "percent_of_heat_capacity_that_carries_half_the_heat": 1.8}, "heat_carriers_along_the_best_direction": {"median_speed_km_per_s": 1.7, "median_lifetime_ps": 3.6, "percent_of_heat_capacity_that_carries_half_the_heat": 1.4}, "heat_carriers_along_the_worst_direction": {"median_speed_km_per_s": 1.0, "median_lifetime_ps": 6.4, "percent_of_heat_capacity_that_carries_half_the_heat": 0.4}, "frequency_below_which_heat_is_carried_cm-1": {"50%": 40, "90%": 147}, "percent_of_heat_by_frequency_cm-1": {"0 to 50": 59, "50 to 100": 24, "100 to 150": 7, "150 to 200": 2, "200 to 250": 1, "250 to 300": 2, "300 to 350": 0, "350 to 400": 1, "over 400": 4}, "percent_of_heat_by_branch": {"1": 18, "2": 20, "3": 23, "4": 3, "5": 3, "6": 2, "7 to 42": 32}, "modes_that_carry_the_most_heat": [{"branch": 3, "at": "q = (0, 1/5, 1/5)", "equivalent_wavevectors": 4, "frequency_cm-1": 34, "speed_km_per_s": 5.0, "lifetime_ps": 13, "percent_of_heat": 5.0}, {"branch": 3, "at": "q = (0, 0, 1/5)", "equivalent_wavevectors": 2, "frequency_cm-1": 33, "speed_km_per_s": 5.4, "lifetime_ps": 20, "percent_of_heat": 4.5}, {"branch": 3, "at": "q = (1/7, 0, 0)", "equivalent_wavevectors": 2, "frequency_cm-1": 26, "speed_km_per_s": 3.4, "lifetime_ps": 16, "percent_of_heat": 1.9}, {"branch": 3, "at": "q = (1/7, 1/5, 1/5)", "equivalent_wavevectors": 8, "frequency_cm-1": 40, "speed_km_per_s": 3.2, "lifetime_ps": 5.8, "percent_of_heat": 1.6}, {"branch": 3, "at": "q = (0, 1/5, 0)", "equivalent_wavevectors": 2, "frequency_cm-1": 16, "speed_km_per_s": 2.6, "lifetime_ps": 26, "percent_of_heat": 1.5}, {"branch": 3, "at": "q = (1/7, 1/5, 0)", "equivalent_wavevectors": 4, "frequency_cm-1": 29, "speed_km_per_s": 2.8, "lifetime_ps": 11, "percent_of_heat": 1.4}, {"branch": 3, "at": "q = (1/7, 0, 1/5)", "equivalent_wavevectors": 4, "frequency_cm-1": 40, "speed_km_per_s": 3.5, "lifetime_ps": 6.9, "percent_of_heat": 1.4}, {"branch": 2, "at": "q = (0, 0, 1/5)", "equivalent_wavevectors": 2, "frequency_cm-1": 12, "speed_km_per_s": 1.9, "lifetime_ps": 47, "percent_of_heat": 1.3}], "heat_capacity_weighted_anharmonic_linewidth_percent_of_frequency": 7.8, "cubic_forces_at_classical_thermal_displacements_percent_of_harmonic": 25, "four_phonon_percent_of_heat_carrying_phonons_scattering": 26, "tunnelling_percent_of_conductivity": 25}, "ground_state": {"method": "r²SCAN+rVV10", "program": "dft", "energy_above_hull_meV_per_atom": 18, "magnetic_order": "none"}, "notes_on_the_results": {"notes": ["The conductivity would be 28% higher without four-phonon scattering, and 1% higher in the relaxation-time approximation.", "Our own correction for the longest sound waves, which phono3py's mesh samples poorly, gives 8% of the conductivity.", "The grains' walls are taken to scatter every phonon. The conductivity in grains includes 0.39 W/(m K) of tunnelling, which was calculated again with the walls' scattering added to the modes' widths. The values by axis within one grain include tunnelling.", "Tunnelling isn't calculated again for the mean values without four-phonon scattering and with one isotope of each element, but is held at 0.39 W/(m K).", "By the fitted force constants, the lowest optical mode at Γ is 50 cm⁻¹, with 78% of its kinetic energy on Hg and 14% on Ge; and the lowest mode of the waves that double the cell, at the zone-boundary point q = (0, 1, 0), is 30 cm⁻¹, with 79% of its kinetic energy on Hg and 12% on Ge. Under 40 cm⁻¹ the fit can be off by tens of cm⁻¹, and can hide a weak instability. A mode can be low because its atoms are heavy, so these shares needn't show which atom is held most loosely.", "At 600 K its phonons are strongly damped. Heat then also shifts their frequencies, which is left out, and can change the value by a third or more.", "A separate calculation of its harmonic spectrum, by frozen waves, found no imaginary mode at its own wavevectors.", "The remaining notes are on the crystal's structure and ground state.", "Learned potentials relaxed some other structures of this formula and put them higher, and DFT didn't calculate them, so one may still be lower."]}, "run_times": {"this_property": ["Drawing of randomly displaced supercells: 2 s on 4 vCPUs (AMD EPYC).", "r²SCAN+rVV10 single point, 104 runs: from 8 s (42 atoms, 9 k-points) to 37 s (70 atoms, 12 k-points) on 16 vCPUs, summing to 28 min.", "r²SCAN DFPT permittivity and Born charges with their ground state (14 atoms, 5×5×5 k-mesh, further k-points of its own for the field's response): 54 s on 16 vCPUs (AMD EPYC).", "phono3py and FourPhonon, phonon Boltzmann transport with three-phonon scattering and randomly sampled four-phonon processes, after a fit of force constants to given forces (14 atoms, 700 three-phonon q-points): 4.2 min on 16 vCPUs (AMD EPYC).", "Together these used 8.7 vCPU-hours."]}}